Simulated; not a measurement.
{"formula": "ZrCo6Ga5", "space_group": "Cmmm", "property": "magnetic ground state among collinear orders", "method": {"name": "r²SCAN", "program": "dft", "known_error": "On metals of V to Ni other than oxides and halides in our tests, it told rightly whether a magnet has a net moment or is an antiferromagnet in 82 of 96, made strong magnets' net moments 14% too large on average, and gave moments to 13 of 22 that have no magnetic order. Its competing phases and elements may have used any of our builds. Put on one zero, their energies agreed within 0.13 meV per atom in nine of ten, but about one magnetic run in fifty ended in another state."}, "notes": ["The moments are spins alone, and a site's is that within a sphere whose radius is about 0.4 of its atom's shortest bond.", "A label such as Co1 counts that element's sites, in the structure's order.", "r²SCAN puts the magnetic metals Cr, Fe and Co too low in energy beside many of their compounds, so one that has been made can seem unstable, most of all where that element is among its competing phases.", "Plain r²SCAN's moments in the antiferromagnetic metals that we tested were about right where the measured ones are large, but 1 to 2 μB too high where those are about 2 μB or less. Plain r²SCAN also gives moments, small or large, to many metals that have no magnetic order."], "caution": "Some of these results are doubtful; see the notes after them.", "structure": {"cell": {"a": 4.163, "b": 12.505, "c": 5.737}, "sites": [["Zr", "2a", 0, 0, 0], ["Co", "4l", 0, 0.5, 0.2665], ["Co", "8n", 0, 0.1711, 0.2571], ["Ga", "2d", 0, 0, 0.5], ["Ga", "4i", 0, 0.334, 0], ["Ga", "4j", 0, 0.3344, 0.5]], "relaxed_in": "r²SCAN", "starting_structure": "a calculated one from the Alexandria database"}, "values": {"magnetic_order": "antiferromagnetic", "kind_of_order_is_decided_in_this_method": true, "net_moment_μB_per_formula_unit": 0.0, "site_moments_μB": {"Co1": [0.91, -0.91], "Co2": [0.93, -0.93]}, "list_of_orders": [{"order": "the ground state's order (spins opposed in all of the Co1–Co1 pairs at 2.72 Å, 1/3 of the Co2–Co2 pairs at 2.83 Å, all at 3.00 Å and 2/3 of the Co1–Co2 pairs at 4.05 Å)", "energy_meV_per_magnetic_atom": -26}, {"order": "spins opposed in none of the Co1–Co1 pairs at 2.72 Å, 1/3 of the Co2–Co2 pairs at 2.83 Å, none at 3.00 Å and 2/3 of the Co1–Co2 pairs at 4.05 Å", "energy_meV_per_magnetic_atom": -16.9}, {"order": "spins opposed in all of the Co1–Co1 pairs at 2.72 Å, 1/3 of the Co2–Co2 pairs at 2.83 Å, none at 3.00 Å and 2/3 of the Co1–Co2 pairs at 4.05 Å", "energy_meV_per_magnetic_atom": -3.2}, {"order": "parallel spins (0.7 μB on Co)", "energy_meV_per_magnetic_atom": 0}]}, "ground_state": {"method": "r²SCAN", "program": "dft", "energy_above_hull_meV_per_atom": 37}, "notes_on_the_results": {"notes": ["By their coarse meshes of k-points, the list's energies can be several meV off.", "Spins are opposed in all of the Co1–Co1 pairs at 2.68 Å and in all of the Co2–Co2 pairs at 2.79 Å. The spins form alternating (001) layers, 2.7 to 3.0 Å apart.", "This is the lowest state found from 35 collinear starts. The list's distances and energies, per Co, are from rougher runs with fewer k-points, on the structure relaxed from parallel spins. With the two compared states relaxed and with the full k-points, this state lies 32 meV per Co below parallel spins. The list leaves out further states, from +0.4 up."]}}